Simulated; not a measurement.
{"formula": "Sr3Nb2MoO9", "space_group": "P-3m1", "property": "a calculation that gave no result", "of": {"calculation": "magnetocrystalline anisotropy", "settings": {"functional": "r2SCAN", "self-consistent": false}}, "method": {"name": "magnetocrystalline anisotropy, for the crystal as relaxed in r²SCAN+U (U = 2.7 eV on Mo)", "program": "dft"}, "notes": ["The remaining notes are on the crystal's structure and ground state.", "r²SCAN+U can choose the wrong magnetic order, or give one to a crystal that really has none."], "caution": "The crystal's structure or ground state is in some doubt; see the notes after the results.", "structure": {"cell": {"a": 5.714, "c": 7.017}, "sites": [["Sr", "1a", 0, 0, 0], ["Sr", "2d", "1/3", "2/3", 0.3379], ["Nb", "2d", "1/3", "2/3", 0.8313], ["Mo", "1b", 0, 0, 0.5], ["O", "3e", 0.5, 0, 0], ["O", "6i", 0.1697, 0.8303, 0.673]], "relaxed_in": "r²SCAN+U (U = 2.7 eV on Mo)", "starting_structure": "a calculated one from the Alexandria database"}, "ground_state": {"method": "r²SCAN+U", "program": "dft", "energy_above_hull_meV_per_atom": 52, "magnetic_order": "ferromagnetic"}, "notes_on_the_results": {"notes": ["The anisotropy is not settled, since the spins' response to spin–orbit coupling could not be solved.", "The remaining notes are on the crystal's structure and ground state.", "The lowest calculated mixture of competing phases rests on the fitted energy of Mo, with which that metal's compounds are usually off by 0.1 eV for each of its atoms, and seldom by over 0.3. Alloys and other metal-rich compounds of Mo are left out in r²SCAN+U, and one of them might lower the mixture.", "The Mo ions lie on a symmetry axis and, by a rough count from the net moment, may have their d level partly filled. Uniform strains that split it led to no clearly lower state, but no run started from a Jahn–Teller distortion that alternates from ion to ion. So r²SCAN+U could have missed a gap that needs such a distortion, or an order of the orbitals or charges.", "The ground state's Fermi level lies about 0.8 eV above a gap of about 0.6 eV, with 1 electron between them for every 15 atoms.", "The crystal comes out as a metal with its U, which suits insulators: a U favours moments, and an order of charges or orbitals that would open a gap can be missed."]}, "run_times": {"this_calculation": ["r²SCAN single point with force-theorem magnetic anisotropy, stopped by an error (15 atoms, 243 k-points, spin-polarised): 30 s on 16 vCPUs (AMD EPYC)."]}}